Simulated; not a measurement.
{"formula": "ScHf2Ir9", "space_group": "P4/mmm", "property": "optical response and colour of a metal", "method": {"name": "r²SCAN", "program": "dft", "known_error": "In our tests on 21 metals, its reflectance near 633 nm missed the measured one by 4 percentage points in the median, but by 19 to 28 in copper, TiN and AuAl₂, and in an earlier test by 38 in VN."}, "notes": ["The spectrum is that of independent particles, without local fields or spin–orbit coupling. The free electrons' damping isn't calculated, but taken as 0.1 eV. The transitions between bands are smeared by 0.1 eV, and their lifetimes, which would smooth peaks and dips, are left out.", "A reflectance is a flat surface's at normal incidence, and the colour is that of its mirror reflection in daylight. They and ε are means over polarisations. The film is free-standing and has that mean ε, and the sunlight is AM1.5G. The sphere is far smaller than the wavelength, and a value for a range is a mean over photon energy. The dip is the lowest clear local minimum from 390 to 750 nm, and its place is only rough.", "The lowest plasmon is taken as the first energy at which ε₁ rises through zero with an ε₂ under 2, or under 5 if that zero is sharp. The strongest peak of energy loss can lie far higher. Over 8 eV ε₁ often grazes zero, so the plasmon can be many eV wide, and another zero could have counted. Its energy hasn't been tested against measurement."], "values": {"unscreened_plasma_energy_of_free_electrons_eV": 5.69, "least_unscreened_plasma_energy_over_polarisations_eV": 5.4, "polarisation_of_plasmon_and_onset": "none, as they are those of the mean ε", "lowest_plasmon_eV": 13.82, "interband_onset_eV": null, "reflectance_percent": {"450 nm": 41, "550 nm": 53, "633 nm": 58, "650 nm": 57}, "permittivity_at_633_nm": {"ε1": -1.6, "ε2": 25}, "dip_in_reflectance": {"wavelength_nm": 450, "reflectance_percent": 41}, "interband_ε2": {"0.5 eV": 58, "0.75 eV": 42, "1 eV": 39, "1.25 eV": 45, "1.5 eV": 25, "2 eV": 24, "3 eV": 23, "5 eV": 15}, "plasmonic_quality_−ε1/ε2_at_633_nm": 0.07, "colour_CIELAB": {"L*": 79, "a*": 1, "b*": 9, "C*": 9}, "sunlight_absorbed_by_an_opaque_piece_percent": 37, "daylight_through_a_10_nm_film_percent": 22, "width_of_hyperbolic_range_eV": 0.0, "absorption_of_a_small_sphere_in_water_um2_per_um3": {"400 to 700 nm": 12, "700 to 1350 nm": 4.5}, "mean_interband_ε2_from_800_to_2500_nm": 42}, "structure": {"cell": {"a": 3.936, "c": 11.794}, "sites": [["Sc", "1a", 0, 0, 0], ["Hf", "2g", 0, 0, 0.3321], ["Ir", "1c", 0.5, 0.5, 0], ["Ir", "2e", 0, 0.5, 0.5], ["Ir", "2h", 0.5, 0.5, 0.3332], ["Ir", "4i", 0, 0.5, 0.1663]], "relaxed_in": "r²SCAN", "starting_structure": "a guess, made by putting other elements into another crystal's structure, and relaxing or resizing it with learned potentials"}, "ground_state": {"method": "r²SCAN", "program": "dft", "energy_above_hull_meV_per_atom": 9, "magnetic_order": "none"}, "notes_on_the_results": {"notes": ["The free electrons' plasma energy is 5.69 eV (5.8 across c and 5.4 along c). The mean ε₁ first rises through zero at 1.79 eV, but with an ε₂ of 22 that is too damped to count as a plasmon. The lowest zero that is sharp, or has little loss, is the plasmon at 13.82 eV.", "Up to 8 eV, the mean ε₂ of the transitions between bands has local peaks of 53 at 1.2 eV, 22 at 3.1 eV and 31 at 4.0 eV. It is already over 1 at 0.3 eV, the lowest energy that is looked at, so no onset is given. A clear window, in which it stays under 1 just above the plasmon, is looked for only where the plasmon lies under 5 eV.", "Between 0.5 and 5 eV, a small sphere of it in water absorbs with its most prominent peak at 2.66 eV, where its cross-section for each volume is 18 μm² per μm³ and ε is 1.7 + 14i for the polarisation that absorbs most. By 5 eV that cross-section has risen further, to 32. The sphere's plasmon needs ε₁ near −3.5 and a small ε₂.", "From 1.79 eV to 1.89 eV, ε₁ is negative for one polarisation and positive for another, and that is the widest of several such stretches. But to count as hyperbolic it has to be larger in size than ε₂ in both, and no such range is 0.05 eV wide. Within that stretch it comes nearest at 1.80 eV, where ε is 0.50 + 22i across c and −0.37 + 22i along c."]}, "run_times": {"this_property": ["r²SCAN single point with independent-particle optics (12 atoms, 324 k-points, 162-point k-mesh for the optics, 227 bands, k·p interpolation between the k-points): 4.4 min on 4 vCPUs (AMD EPYC)."]}}